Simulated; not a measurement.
{"material": "amorphous Si₀.₇Hf₀.₃O₂ on monolayer WSe₂", "family": "amorphous insulators on monolayer channels", "design": {"channel": "WSe2", "host": "Si", "guest": "Hf", "share": 0.3, "nitrogen": 0}, "what": "one periodic stack of amorphous Si₀.₇Hf₀.₃O₂ and monolayer WSe₂, with two interfaces", "formula": "Hf13W12H8O90Se24Si30", "method": "A stack is periodic, with one perfect trigonal prismatic sheet of 12 formula units between the two faces of a film of the insulator. The film was melted and quenched alone by the learned potential PET-MAD, with every mass set to 25 u, and four hydrogens on each face, which extra anions balance (two H₂O in an oxide). Restraints kept it within 21 Å, the anions apart, and each hydrogen on an anion near its face. That potential, with D3's dispersion, laid the sheet on the film and set the stack's height. Then r²SCAN+rVV10 relaxed its atoms for up to about eight steps at Γ, and r²SCAN at one other k-point lined up the sheet and the film's middle by the potentials at their atoms. The insulator's edges are medians over 6 cells of the glass alone, which PET-MAD quenched and r²SCAN relaxed. They are from PBE0 with 1/ε∞ of exact exchange, in one snapshot of PET-MAD's zero-point and 300 K vibrations. The sheet is cut from the 2H crystal, as r²SCAN+rVV10 relaxes that. Its edges are the free sheet's in HSE06, each moved as spin–orbit coupling moves r²SCAN's. The code is our DFT code, but for the crystal, the spin–orbit shifts and the glass's ε∞, which are VASP's.", "check_against_measurements": {"summary": "This method failed its check, against 20 barriers for holes by photoemission on MoS₂ and WS₂ of one or more layers. A change of insulator was 1.31 eV off (root mean square), where 0.5 was allowed and predicting no change gives 1.28. The values were 1.0 eV off, and the worst, one each of TiO₂ and ZnO, 2.5 eV. Three changes of channel on silica were 0.95 eV off, against 0.57. Six conduction edges by internal photoemission were from 0.4 eV too low to 1.4 eV too high. These figures are from before hydrogen was tethered to the anions in the melt. The channel's gap, which the barrier for electrons subtracts, is unchecked, as are the density, the permittivity and the bonds.", "properties": {}}, "caveats": ["The barriers rest on the dipoles of the film's faces, which the potential and the assumed amount of hydrogen set, and the standard errors leave that out. The potential feels no long-range field, and nothing keeps a film unpolarised. So a stack's barriers are for the film's middle, between faces whose own can differ by 2 eV. An insulator that is grown on a sheet may meet it quite differently, and its screening of the sheet's gap isn't included.", "A stack has a gap if r²SCAN gives it over 0.3 eV at its one k-point. The others are averaged in, and the mean is unsound if they are the majority.", "By our own rule, a cell is partly crystallised if its cations' strongest Bragg peak is over half a perfect crystal's. Glassy ones have 0.15 to 0.4 of it, and some lie between.", "The hybrid's gaps of these glasses can miss those of real films by about 2 eV either way. Silica's is 9.9 eV against a measured 8.9 (Afanas'ev and Stesmans, 2000).", "The quick quench leaves defects in some films, such as molecules of water, or silicon with under four anions."], "against_photoemission": "This very pair wasn't compared. In the check's SiO₂ on multilayer WSe₂, the insulator's conduction edge over the channel's valence edge is 0.41 eV below one group's measured value. This design may miss by another amount.", "this_stack": {"electron_barrier_ev": 1.641, "hole_barrier_ev": 5.043, "r2scan_gap_at_one_k_point_ev": 2.278}, "mean_of_all_stacks": {"electron_barrier_ev": 1.979, "hole_barrier_ev": 4.705, "percent_with_a_gap": 100.0}, "partly_crystallised": false, "strongest_bragg_peak_of_the_cations": 0.251, "closest_pair_across_without_hydrogen": {"atoms": "Se–O", "angstrom": 3.04}, "hydrogens_on_no_anion": 0, "oxygens_with_two_or_more_hydrogens": 1, "silicons_with_under_four_anions": 0, "quench_ps": 13.8, "structure_from_learned_potential": {"lattice_angstrom": [[11.424, 0.0, 0.0], [-5.712, 9.894, 0.0], [0.0, 0.0, 27.005]], "sites_fractional": [["W", 0.1566, 0.6663, 0.0592], ["Se", 0.8252, 0.3326, 0.9983], ["Se", 0.8232, 0.3339, 0.1214], ["W", 0.3242, 0.0005, 0.0599], ["Se", 0.9909, 0.6668, 0.9974], ["Se", 0.9899, 0.6652, 0.121], ["W", 0.1581, 0.1662, 0.0601], ["Se", 0.8254, 0.834, 0.9977], ["Se", 0.8228, 0.8313, 0.1207], ["W", 0.3238, 0.4989, 0.0591], ["Se", 0.9924, 0.1667, 0.9988], ["Se", 0.9909, 0.166, 0.1217], ["W", 0.4912, 0.8335, 0.0591], ["Se", 0.1559, 0.498, 0.9984], ["Se", 0.158, 0.5002, 0.1209], ["W", 0.489, 0.332, 0.0585], ["Se", 0.1573, 0.9995, 0.9988], ["Se", 0.1575, 0.9995, 0.1218], ["W", 0.6571, 0.6665, 0.0583], ["Se", 0.3222, 0.3316, 0.9973], ["Se", 0.3249, 0.3337, 0.121], ["W", 0.8246, 0.9998, 0.0598], ["Se", 0.4897, 0.6661, 0.9972], ["Se", 0.4911, 0.6661, 0.1201], ["W", 0.6577, 0.1669, 0.0597], ["Se", 0.324, 0.8345, 0.9982], ["Se", 0.3242, 0.8328, 0.1208], ["W", 0.8246, 0.4998, 0.0588], ["Se", 0.4908, 0.1658, 0.9978], ["Se", 0.4909, 0.1678, 0.121], ["W", 0.9909, 0.8325, 0.0598], ["Se", 0.6575, 0.499, 0.9969], ["Se", 0.6556, 0.4988, 0.1186], ["W", 0.9902, 0.3323, 0.0602], ["Se", 0.6588, 0.0009, 0.998], ["Se", 0.6573, 0.9999, 0.1211], ["Si", 0.266, 0.0155, 0.4661], ["O", 0.5303, 0.7934, 0.6348], ["Si", 0.4485, 0.0184, 0.391], ["Si", 0.1161, 0.9807, 0.8669], ["O", 0.7539, 0.0509, 0.603], ["Si", 0.2142, 0.3418, 0.3829], ["Hf", 0.0665, 0.4865, 0.5362], ["O", 0.7238, 0.3726, 0.2928], ["O", 0.1826, 0.1283, 0.8918], ["Hf", 0.955, 0.8194, 0.6036], ["O", 0.3455, 0.011, 0.6637], ["Si", 0.5824, 0.1639, 0.8595], ["O", 0.7014, 0.0041, 0.4723], ["O", 0.1631, 0.7045, 0.4033], ["O", 0.602, 0.7654, 0.4408], ["Hf", 0.0614, 0.5084, 0.3978], ["O", 0.0776, 0.2194, 0.3563], ["Si", 0.2852, 0.0411, 0.7128], ["O", 0.5866, 0.3859, 0.5603], ["O", 0.8456, 0.8772, 0.6429], ["O", 0.5794, 0.128, 0.3612], ["O", 0.5265, 0.4454, 0.7809], ["Si", 0.973, 0.5579, 0.6545], ["Si", 0.2395, 0.2756, 0.7014], ["O", 0.9861, 0.1005, 0.5558], ["O", 0.7978, 0.6303, 0.3102], ["Si", 0.3058, 0.9868, 0.605], ["O", 0.3286, 0.2178, 0.2364], ["O", 0.9233, 0.9638, 0.7656], ["Si", 0.1642, 0.8377, 0.3832], ["O", 0.8452, 0.1217, 0.8897], ["O", 0.3379, 0.3362, 0.355], ["Si", 0.1531, 0.3566, 0.6142], ["O", 0.2827, 0.9117, 0.5019], ["O", 0.216, 0.6647, 0.53], ["O", 0.6626, 0.2448, 0.6133], ["O", 0.2289, 0.5095, 0.6345], ["O", 0.5015, 0.2396, 0.8391], ["O", 0.5791, 0.8826, 0.7344], ["Si", 0.6497, 0.6604, 0.4244], ["O", 0.6631, 0.4963, 0.8644], ["O", 0.223, 0.1094, 0.4959], ["Si", 0.5342, 0.7981, 0.7878], ["O", 0.4072, 0.092, 0.4345], ["O", 0.0519, 0.4483, 0.4648], ["O", 0.1469, 0.6654, 0.8204], ["O", 0.0712, 0.5866, 0.703], ["O", 0.5887, 0.3956, 0.6586], ["O", 0.8784, 0.2567, 0.5383], ["O", 0.1643, 0.3719, 0.5523], ["O", 0.9909, 0.2684, 0.6233], ["Hf", 0.7144, 0.9283, 0.6587], ["O", 0.9278, 0.7506, 0.5338], ["O", 0.0298, 0.7861, 0.3492], ["O", 0.8796, 0.4177, 0.7926], ["O", 0.4346, 0.8516, 0.8067], ["O", 0.4735, 0.0224, 0.8856], ["Si", 0.4998, 0.4294, 0.355], ["O", 0.1124, 0.4169, 0.8439], ["Si", 0.0299, 0.9025, 0.7637], ["Si", 0.7799, 0.2849, 0.5019], ["Si", 0.9304, 0.1955, 0.3427], ["O", 0.2251, 0.3225, 0.4414], ["O", 0.6453, 0.126, 0.8108], ["O", 0.8125, 0.0832, 0.3794], ["O", 0.9166, 0.1608, 0.8005], ["O", 0.7187, 0.271, 0.8875], ["O", 0.2645, 0.6682, 0.8969], ["Hf", 0.773, 0.5761, 0.5237], ["O", 0.62, 0.2025, 0.7079], ["Si", 0.8972, 0.1576, 0.5804], ["O", 0.1762, 0.8871, 0.8853], ["O", 0.9198, 0.3325, 0.3542], ["O", 0.5384, 0.5685, 0.3835], ["O", 0.791, 0.2454, 0.4445], ["O", 0.5427, 0.4531, 0.296], ["Si", 0.1304, 0.5554, 0.8667], ["Si", 0.5578, 0.8721, 0.4585], ["Si", 0.6775, 0.3188, 0.6666], ["O", 0.7345, 0.6121, 0.5947], ["Si", 0.3308, 0.8207, 0.5308], ["O", 0.4833, 0.9085, 0.4154], ["O", 0.4544, 0.6338, 0.7861], ["O", 0.9628, 0.1439, 0.4577], ["Hf", 0.1238, 0.2078, 0.4988], ["Si", 0.5233, 0.3909, 0.8372], ["O", 0.1206, 0.9471, 0.7138], ["Hf", 0.8958, 0.3182, 0.8492], ["O", 0.3878, 0.376, 0.8643], ["O", 0.6641, 0.8484, 0.8241], ["O", 0.4667, 0.8303, 0.5083], ["O", 0.1518, 0.949, 0.599], ["Si", 0.9411, 0.1148, 0.7457], ["O", 0.3476, 0.8766, 0.5875], ["O", 0.5627, 0.6247, 0.7042], ["Si", 0.4767, 0.5318, 0.7498], ["O", 0.362, 0.0111, 0.7569], ["Hf", 0.723, 0.3197, 0.3617], ["O", 0.981, 0.4916, 0.8916], ["Hf", 0.5469, 0.0435, 0.7505], ["O", 0.3113, 0.9345, 0.3572], ["Hf", 0.3159, 0.844, 0.8644], ["Hf", 0.846, 0.986, 0.8419], ["O", 0.7244, 0.5321, 0.2213], ["Si", 0.5643, 0.232, 0.568], ["O", 0.2218, 0.2783, 0.6419], ["O", 0.3317, 0.4325, 0.7208], ["Si", 0.8773, 0.6673, 0.3625], ["Hf", 0.4258, 0.6082, 0.6517], ["O", 0.8927, 0.1449, 0.286], ["O", 0.137, 0.9897, 0.8067], ["O", 0.6554, 0.5828, 0.4739], ["Si", 0.8201, 0.1134, 0.438], ["O", 0.2046, 0.4765, 0.3727], ["O", 0.9673, 0.6953, 0.6488], ["O", 0.4708, 0.5077, 0.6057], ["O", 0.5897, 0.3732, 0.381], ["O", 0.6231, 0.2023, 0.5183], ["O", 0.8812, 0.5318, 0.3831], ["O", 0.1465, 0.9244, 0.4272], ["O", 0.8229, 0.0832, 0.7083], ["O", 0.4082, 0.13, 0.5774], ["O", 0.9533, 0.7419, 0.7706], ["O", 0.801, 0.7196, 0.4], ["O", 0.8297, 0.4358, 0.6777], ["O", 0.0934, 0.2096, 0.7276], ["Hf", 0.0023, 0.5969, 0.7681], ["O", 0.3177, 0.1964, 0.7152], ["Si", 0.6969, 0.4951, 0.2796], ["O", 0.9978, 0.5158, 0.6007], ["O", 0.8447, 0.4476, 0.5097], ["O", 0.9525, 0.9171, 0.8737], ["Si", 0.5933, 0.4794, 0.6094], ["H", 0.3942, 0.2983, 0.2536], ["H", 0.2653, 0.1649, 0.2619], ["H", 0.798, 0.0944, 0.2784], ["H", 0.7571, 0.6254, 0.2135], ["H", 0.2617, 0.2095, 0.8794], ["H", 0.796, 0.1049, 0.9205], ["H", 0.7136, 0.4576, 0.8789], ["H", 0.3468, 0.4287, 0.8549]]}, "structure_after_r2scan": {"lattice_angstrom": [[11.424, 0.0, 0.0], [-5.712, 9.894, 0.0], [0.0, 0.0, 27.005]], "sites_fractional": [["W", 0.1664, 0.7283, 0.0575], ["Se", 0.8345, 0.3958, 0.9962], ["Se", 0.833, 0.3957, 0.1201], ["W", 0.3347, 0.0625, 0.0572], ["Se", 0.0002, 0.7279, 0.9952], ["Se", 0.0007, 0.7292, 0.1195], ["W", 0.1683, 0.2293, 0.0581], ["Se", 0.8352, 0.8969, 0.9952], ["Se", 0.8343, 0.8954, 0.119], ["W", 0.3346, 0.562, 0.0576], ["Se", 0.0029, 0.2313, 0.9965], ["Se", 0.0012, 0.2282, 0.1202], ["W", 0.5006, 0.8943, 0.0569], ["Se", 0.1652, 0.5594, 0.997], ["Se", 0.1681, 0.5629, 0.1198], ["W", 0.4995, 0.3948, 0.0573], ["Se", 0.1679, 0.063, 0.996], ["Se", 0.1681, 0.0618, 0.1196], ["W", 0.6671, 0.7306, 0.0565], ["Se", 0.3331, 0.395, 0.9956], ["Se", 0.3348, 0.396, 0.1198], ["W", 0.8356, 0.063, 0.0577], ["Se", 0.4995, 0.7278, 0.9947], ["Se", 0.5015, 0.7294, 0.1191], ["W", 0.6674, 0.2302, 0.0576], ["Se", 0.3331, 0.8938, 0.9956], ["Se", 0.3345, 0.8954, 0.1188], ["W", 0.8347, 0.5624, 0.0576], ["Se", 0.5014, 0.2298, 0.9951], ["Se", 0.5004, 0.2291, 0.1193], ["W", 0.0013, 0.8954, 0.0573], ["Se", 0.6675, 0.5621, 0.9956], ["Se", 0.6664, 0.5642, 0.1178], ["W", 0.9996, 0.3949, 0.0587], ["Se", 0.6686, 0.0635, 0.996], ["Se", 0.6672, 0.0619, 0.1189], ["Si", 0.255, 0.9812, 0.4671], ["O", 0.5251, 0.7761, 0.6359], ["Si", 0.444, 0.9944, 0.393], ["Si", 0.0997, 0.9562, 0.8636], ["O", 0.7488, 0.0327, 0.6055], ["Si", 0.2163, 0.3194, 0.3883], ["Hf", 0.0744, 0.466, 0.5399], ["O", 0.7193, 0.3388, 0.2982], ["O", 0.1271, 0.1076, 0.8747], ["Hf", 0.9561, 0.8123, 0.603], ["O", 0.3478, 0.011, 0.663], ["Si", 0.5886, 0.1625, 0.8596], ["O", 0.6965, 0.9878, 0.4716], ["O", 0.1659, 0.6857, 0.4002], ["O", 0.6051, 0.749, 0.441], ["Hf", 0.0651, 0.4904, 0.3995], ["O", 0.0795, 0.1977, 0.3619], ["Si", 0.2835, 0.0304, 0.7134], ["O", 0.5885, 0.3755, 0.5596], ["O", 0.8422, 0.8607, 0.6453], ["O", 0.5797, 0.1071, 0.3669], ["O", 0.5254, 0.4389, 0.7828], ["Si", 0.9738, 0.5462, 0.6535], ["Si", 0.2403, 0.2652, 0.7043], ["O", 0.9765, 0.0697, 0.5582], ["O", 0.7948, 0.5969, 0.3088], ["Si", 0.3073, 0.9802, 0.6047], ["O", 0.2904, 0.2053, 0.2383], ["O", 0.9269, 0.9534, 0.7655], ["Si", 0.162, 0.817, 0.3808], ["O", 0.85, 0.1147, 0.8909], ["O", 0.339, 0.3104, 0.3616], ["Si", 0.1533, 0.3321, 0.6151], ["O", 0.2657, 0.8709, 0.5013], ["O", 0.2287, 0.642, 0.5388], ["O", 0.6636, 0.2353, 0.6133], ["O", 0.224, 0.4867, 0.633], ["O", 0.504, 0.2352, 0.8403], ["O", 0.5801, 0.8734, 0.7342], ["Si", 0.6527, 0.6435, 0.4239], ["O", 0.6226, 0.4884, 0.8726], ["O", 0.2119, 0.0737, 0.4979], ["Si", 0.5379, 0.794, 0.7887], ["O", 0.3998, 0.0617, 0.4379], ["O", 0.0559, 0.4412, 0.4682], ["O", 0.1476, 0.662, 0.819], ["O", 0.0746, 0.5745, 0.7009], ["O", 0.5875, 0.3849, 0.6579], ["O", 0.8792, 0.2365, 0.5396], ["O", 0.1644, 0.3419, 0.5533], ["O", 0.9912, 0.2459, 0.6239], ["Hf", 0.7098, 0.9095, 0.6614], ["O", 0.9315, 0.7396, 0.5341], ["O", 0.0277, 0.7631, 0.3468], ["O", 0.8885, 0.4054, 0.7919], ["O", 0.4398, 0.8491, 0.8075], ["O", 0.4815, 0.0206, 0.8857], ["Si", 0.5005, 0.4049, 0.359], ["O", 0.1278, 0.4175, 0.8423], ["Si", 0.0228, 0.8804, 0.7602], ["Si", 0.7837, 0.27, 0.5036], ["Si", 0.9366, 0.1793, 0.3449], ["O", 0.2242, 0.2991, 0.447], ["O", 0.6449, 0.1229, 0.8095], ["O", 0.8139, 0.0664, 0.3801], ["O", 0.917, 0.1495, 0.8012], ["O", 0.7271, 0.2681, 0.8865], ["O", 0.274, 0.6706, 0.8945], ["Hf", 0.7788, 0.5638, 0.5243], ["O", 0.6194, 0.1937, 0.7077], ["Si", 0.8927, 0.1344, 0.5822], ["O", 0.1856, 0.8967, 0.8889], ["O", 0.9256, 0.3155, 0.3571], ["O", 0.5374, 0.547, 0.3851], ["O", 0.7958, 0.2315, 0.4458], ["O", 0.5383, 0.4208, 0.2999], ["Si", 0.1409, 0.5544, 0.865], ["Si", 0.5554, 0.8518, 0.4587], ["Si", 0.6774, 0.3095, 0.6665], ["O", 0.7346, 0.6024, 0.5942], ["Si", 0.3321, 0.8011, 0.5336], ["O", 0.4746, 0.8795, 0.4157], ["O", 0.4564, 0.63, 0.7853], ["O", 0.9593, 0.1231, 0.4603], ["Hf", 0.1186, 0.1769, 0.5014], ["Si", 0.5028, 0.3756, 0.8389], ["O", 0.1187, 0.9355, 0.7113], ["Hf", 0.904, 0.3125, 0.8512], ["O", 0.3511, 0.3373, 0.8567], ["O", 0.6706, 0.8474, 0.8235], ["O", 0.4685, 0.8145, 0.5095], ["O", 0.153, 0.9411, 0.5984], ["Si", 0.9412, 0.1031, 0.7468], ["O", 0.351, 0.8706, 0.588], ["O", 0.564, 0.6127, 0.7037], ["Si", 0.479, 0.5258, 0.7506], ["O", 0.3602, 0.9966, 0.7562], ["Hf", 0.7244, 0.2976, 0.3675], ["O", 0.9918, 0.4862, 0.8906], ["Hf", 0.5472, 0.0346, 0.7506], ["O", 0.3107, 0.9184, 0.3569], ["Hf", 0.32, 0.8469, 0.8654], ["Hf", 0.8529, 0.9781, 0.8445], ["O", 0.7018, 0.471, 0.2218], ["Si", 0.5662, 0.2216, 0.5674], ["O", 0.2248, 0.2597, 0.6444], ["O", 0.3326, 0.4247, 0.7213], ["Si", 0.8757, 0.6431, 0.3607], ["Hf", 0.4213, 0.591, 0.6525], ["O", 0.9134, 0.1359, 0.2876], ["O", 0.1299, 0.9481, 0.8047], ["O", 0.6637, 0.5708, 0.474], ["Si", 0.8195, 0.0957, 0.4387], ["O", 0.2084, 0.4548, 0.378], ["O", 0.9738, 0.6858, 0.6449], ["O", 0.4697, 0.4955, 0.6053], ["O", 0.5939, 0.3546, 0.3863], ["O", 0.626, 0.1881, 0.5187], ["O", 0.8833, 0.5128, 0.3849], ["O", 0.1393, 0.8974, 0.426], ["O", 0.823, 0.0693, 0.7089], ["O", 0.409, 0.1205, 0.5754], ["O", 0.9417, 0.7186, 0.7632], ["O", 0.8003, 0.6998, 0.397], ["O", 0.8292, 0.4288, 0.6776], ["O", 0.0931, 0.2033, 0.7288], ["Hf", 0.0046, 0.5836, 0.7665], ["O", 0.3157, 0.1853, 0.7206], ["Si", 0.689, 0.4568, 0.2811], ["O", 0.9916, 0.4942, 0.6004], ["O", 0.8455, 0.4312, 0.5116], ["O", 0.9352, 0.8746, 0.8696], ["Si", 0.5937, 0.4691, 0.6086], ["H", 0.3648, 0.2771, 0.2561], ["H", 0.2168, 0.1732, 0.2616], ["H", 0.8309, 0.1159, 0.2713], ["H", 0.7098, 0.5513, 0.207], ["H", 0.2183, 0.1897, 0.873], ["H", 0.7969, 0.101, 0.9208], ["H", 0.6733, 0.4597, 0.8929], ["H", 0.3062, 0.3867, 0.8469]]}, "definitions": "The barrier for holes is the channel's valence edge less the insulator's, and that for electrons is the insulator's conduction edge less the channel's. By our own rule, the glass's valence edge passes over one filled level for every 20 anions, which in oxides usually puts it 0.2 to 0.7 eV under the highest, and with nitrogen can put it further. Its conduction edge passes over up to as many empty levels that are spread over fewer than ten atoms.", "run_times": ["r²SCAN and HSE06 on the channel in our DFT code, 2 runs (3 to 12 atoms): 24 to 45 s each on 16 vCPUs (AMD EPYC, Intel Xeon).", "melt, quench and vibrations of the glass with PET-MAD, 6 runs (111 atoms): 2,100 to 2,562 s each on 4 vCPUs (AMD EPYC).", "r²SCAN relaxation of the glass in our DFT code, 6 runs (111 atoms): 136 to 384 s each on 16 vCPUs (AMD EPYC, Intel Xeon).", "levels of the glass in our DFT code, once with HSE06 and twice with dielectric-dependent PBE0, 6 runs (111 atoms): 381 to 595 s each on 16 vCPUs (AMD EPYC, Intel Xeon).", "melt and quench of the film with PET-MAD, 16 runs (141 atoms): 845 to 2,476 s each on 4 vCPUs (AMD EPYC, Intel Xeon).", "relaxation of the sheet on the film with PET-MAD and D3, 16 runs (177 atoms): 141 to 790 s each on 4 vCPUs (AMD EPYC, Intel Xeon).", "r²SCAN+rVV10 relaxation of the stack in our DFT code, 16 runs (177 atoms): 93 to 211 s each on 16 vCPUs (AMD EPYC)."]}